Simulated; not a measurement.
{"material": "amorphous Ge₂₈Sn₈Te₆₄", "family": "selector and phase-change alloys", "design": {"base": "Te", "second": "Sn", "second_percent": 8, "third": "Ge", "third_percent": 28, "fourth": null, "fourth_percent": 0}, "nominal_atomic_percent": {"Ge": 28.0, "Sn": 8.0, "Te": 64.0}, "method": "A learned potential (a NEP) cooled 6 melts of about 100 atoms (starting temperature 1200 K) at 0.7 to 2.1 K/ps, under 0.3 GPa, and another, PET-MAD, annealed them. r²SCAN+rVV10 then relaxed each glass's atoms and volume at 0 K. The melts were cooled under a load, which was chosen to bring six trial glasses near their measured densities. So fast a quench leaves more disorder than a real glass has, and the composition may really crystallise or unmix. The cells were relaxed in r²SCAN+rVV10 at one k-point, without spin, first by VASP and then more tightly by our DFT code, which moved a cell's atoms by up to 0.39 Å. The density, the neighbours, the spectrum and HSE06's levels are our DFT code's, of the cells as it left them. The moduli, the formation energy and any dielectric constant are VASP's, of the cells as VASP had left them. A cell counts as relaxed if no force is over 0.15 eV/Å. A learned potential proposes how the ions follow a strain or a field, and directions in which it slides are pinned. That can leave one cell's modulus a fifth too high. The moduli are Voigt's averages, an upper bound. Neighbours are counted within 0.4 Å of the sum of their covalent radii but not across four-membered rings, and their means are over the atoms. The mean bond length averages each kind of bond's median. The formation energy is from the elements' crystals and molecules, whose runs had their own cutoff and k-meshes, with no correction. The electrons' responses are plain r²SCAN's. The spectrum is our DFT code's, of independent electrons on a 2×2×2 mesh, with the empty bands raised by HSE06's shift. Tauc's line is fitted where α is 100,000 to 400,000 per cm. The index is at 1550 nm, from that spectrum alone. The index leaves out the defects' absorption, below the Tauc gap or under 0.25 eV in r²SCAN. A nearly gapless cell's index can be a fifth from the others'. The gap between a cell's HSE06 levels is left out where its gap at Γ in r²SCAN+rVV10 is under 0.25 eV, as such a cell may have a lower state with spin. In plain r²SCAN the mean gap of the cells whose HSE06 gaps are given is 0.32 eV at Γ, but 0.11 eV on the spectrum's mesh, so a gap at Γ can overstate a cell's band gap.", "check_against_measurements": {"summary": "Against measurements on chalcogenide films and glasses, this method's mean error, and its root-mean-square error in a change, were: density 3% low and 4% (32 cases, and 1 with no value); Young's modulus 14% low and 20% (32 cases); index 7% high and 11% (18 cases); dielectric constant κ 4% high and 24% (8 cases, and 2 with no value); Tauc gap 22% low and 29% (27 cases). Over amorphous materials of all sorts, they were 1% high and 2% for 50 bond lengths, and 1% high and 13% for 53 coordination numbers. Between like materials the Tauc gap did no better than predicting no change. There were too few cases to judge dielectric constant κ. No formation energy or thermal conductivity was compared. The check didn't have our DFT code's relaxation, spectra and levels, so the errors with those are untested.", "properties": {"density": {"bar": "met", "least_change_taken_as_resolved": "10%"}, "Young's modulus": {"bar": "missed, with an error in a change of 20%, against a bar of 13% and 44% for predicting no change", "least_change_taken_as_resolved": "22%"}, "refractive index": {"bar": "missed, with an error in a change of 11%, against a bar of 3.5% and 22% for predicting no change", "least_change_taken_as_resolved": "13%"}, "mean bond length": {"bar": "missed, with an error in a change of 2.7% among films, against a bar of 2% and 22% for predicting no change", "least_change_taken_as_resolved": "4%"}, "mean coordination number": {"bar": "missed, with an error in a change of 13% (15% among films), against a bar of 10% and 69% for predicting no change", "least_change_taken_as_resolved": "17%"}}, "failed": {"Tauc gap, between like materials": "an error in a change of 29%, against a bar of 9% and 24% for predicting no change"}}, "density_g_per_cm3": {"mean": 5.581, "standard_error": 0.035, "cells": 6}, "youngs_modulus_gpa": null, "refractive_index": {"mean": 4.655, "standard_error": 0.11, "cells": 6}, "tauc_gap_ev": {"mean": 0.285, "standard_error": 0.086, "cells": 6}, "mean_coordination": {"mean": 2.773, "standard_error": 0.013, "cells": 6}, "mean_bond_length_angstrom": {"mean": 2.745, "standard_error": 0.009, "cells": 6}, "formation_energy_ev_per_atom": {"mean": 0.022, "standard_error": 0.002, "cells": 6}, "reuss_lower_bound_on_youngs_modulus_gpa": null, "neighbours": {"Ge": {"Ge": {"number": 0.214, "median_distance_angstrom": 2.541}, "Te": {"number": 3.345, "median_distance_angstrom": 2.664}}, "Sn": {"Ge": {"number": 0.062, "median_distance_angstrom": 2.896}, "Te": {"number": 3.312, "median_distance_angstrom": 3.002}}, "Te": {"Ge": {"number": 1.464, "median_distance_angstrom": 2.664}, "Sn": {"number": 0.414, "median_distance_angstrom": 3.002}, "Te": {"number": 0.469, "median_distance_angstrom": 2.83}}}, "spectrum": {"note": "Near and below the gap it includes the defect states that so fast a quench leaves. There one cell's transition can dominate, and so coarse a mesh can exaggerate it. Points that those lowest transitions dominate are left out.", "photon_energy_ev": [0.8, 1.3, 1.8, 2.3, 2.8, 3.3], "epsilon_2": [10.932, 13.841, 15.031, 15.371, 15.312, 15.052]}, "each_cells_hse06_gap_between_levels_at_gamma_ev": [0.402, 0.675, null, 0.419, 0.442, null], "hse06_shift_of_the_spectrum_ev": 0.234, "each_cells_refractive_index": [4.636, 4.882, 4.759, 4.152, 4.586, 4.931], "notes_on_the_results": {"why_null": "Values of youngs_modulus_gpa and reuss_lower_bound_on_youngs_modulus_gpa that aren't known to be sound are left out.", "remarks": ["2 of the 6 melts showed Bragg peaks at first, and ended amorphous only when cooled again, faster.", "Cell 1 gave no response to a field. As VASP had left it, its gap in r²SCAN is under 0.25 eV, which is too narrow for a finite field.", "Cell 2 gave no response to a field. The electrons didn't reach self-consistency.", "Cell 3 gave no response to a field. As VASP had left it, its gap in r²SCAN is under 0.25 eV, which is too narrow for a finite field.", "Cell 4 gave no response to a field. As VASP had left it, its gap in r²SCAN is under 0.25 eV, which is too narrow for a finite field.", "HSE06's highest filled and lowest empty levels at Γ may be a defect's.", "HSE06's shift is how much further apart it puts the six levels on each side of the gap, on average, than r²SCAN does.", "Tauc's line is fitted to the cells' mean r²SCAN spectrum of independent electrons, raised by HSE06's shift, where α is 100,000 to 400,000 cm⁻¹.", "The cells that have a spectrum have a mean density of 5.581 g/cm³.", "These cells' mean spectrum absorbs at the index's wavelength (α is about 100,000 cm⁻¹), so that figure is the real part."]}, "run_times": ["melt and quench on a learned NEP in LAMMPS, and an anneal on PET-MAD-S 1.6, 6 runs (100 atoms): 1,506 to 5,139 s each on 4 vCPUs (AMD EPYC, Intel Xeon).", "r²SCAN+rVV10 relaxation in our DFT code, 6 runs (100 atoms): 77 to 178 s each on 8 vCPUs (AMD EPYC, Intel Xeon).", "r²SCAN optical spectrum and HSE06 levels in our DFT code, 6 runs (100 atoms): 132 to 432 s each on 16 vCPUs (AMD EPYC, Intel Xeon)."]}